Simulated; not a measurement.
{"formula": "Ba3FeO5", "space_group": "Pnma", "property": "band gap and magnetic moments under pressure", "method": {"name": "r²SCAN+U (U = 2.5 eV on Fe), from cells of slightly less and more volume with the shape and atoms relaxed, at 0 K", "program": "dft", "known_error": "In our tests of r²SCAN on nine mostly stiff crystals without moments, the gap's dE/d ln V was on average 1.0 eV from the measured one and its dE/dP 7 meV per GPa, though a soft crystal's error per GPa can be many times that, and those tests say nothing of a magnet's slopes."}, "notes": ["The remaining notes are on the crystal's structure and ground state.", "Another structure of this formula, one from our own calculations in space group I422, lies 15 meV per atom below the crystal.", "A real form can lie above another if it is made at high pressure or temperature. DFT can also misrank two forms, as r²SCAN puts rutile above anatase, and hcp Co above bcc.", "In our tests on oxides, the gap in r²SCAN with a U missed measured ones by 0.5 eV on average, and was about as often too wide as too narrow.", "r²SCAN+U can choose the wrong magnetic order, or give one to a crystal that really has none."], "values": {"gap_slope_with_pressure_meV_per_GPa": -32.6, "gap_slope_with_log_volume_eV": 2.12, "least_direct_gap_slope_with_log_volume_eV": 1.97, "log_moment_slope_with_log_volume": 0.04, "hydrostatic_bulk_modulus_GPa": 65.0}, "structure": {"cell": {"a": 10.433, "b": 8.344, "c": 7.263}, "sites": [["Ba", "4c", 0.0276, 0.25, 0.1235], ["Ba", "8d", 0.1823, 0.0266, 0.5762], ["Fe", "4c", 0.407, 0.25, 0.8007], ["O", "4c", 0.0032, 0.25, 0.4974], ["O", "4c", 0.2341, 0.25, 0.8401], ["O", "4c", 0.2824, 0.25, 0.3387], ["O", "8d", 0.0644, 0.5546, 0.2137]], "relaxed_in": "r²SCAN+U (U = 2.5 eV on Fe)", "starting_structure": "a calculated one from the Materials Project"}, "ground_state": {"method": "r²SCAN+U", "program": "dft", "energy_above_hull_meV_per_atom": 22, "band_gap_eV": 0.31, "magnetic_order": "antiferromagnetic"}, "notes_on_the_results": {"notes": ["With 1% less and more volume (steps of 0.01 in ln V), and the shape and atoms relaxed, in the same magnetic order, the pressure changes by +0.67 and −0.63 GPa, which is a bulk modulus of 65.0 GPa. Each 1% of volume changes a by 0.41%, b by 0.20% and c by 0.40%.", "The r²SCAN+U gap changes by −20 meV when squeezed and by +23 meV when stretched, so dE/d ln V is 2.12 eV and dE/dP is −32.6 meV per GPa.", "The least direct gap changes by −18 meV when squeezed and by +21 meV when stretched, so its dE/d ln V is 1.97 eV and its dE/dP is −30.4 meV per GPa.", "The integral of the spin density's size, which is 0.47 μB per atom, changes by −0.05% when squeezed and by +0.04% when stretched, so d ln m/d ln V is 0.04."]}, "run_times": {"this_property": ["r²SCAN+U relaxation in a fixed cell, 7 runs (72 atoms, 45 k-points, spin-polarised): from 73 s (1 step) to 3.9 min (6 steps) on 16 vCPUs (AMD EPYC), summing to 20 min.", "r²SCAN+U single point with band energies, 3 runs (72 atoms, 45 k-points, bands at 33 k-points, spin-polarised): 2.0 to 2.6 min each on 16 vCPUs (AMD EPYC), summing to 6.8 min.", "Together these used 7.0 vCPU-hours."]}}